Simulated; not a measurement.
{"material": "Cu(001) on CdF₂(110) (fluorite structure)", "family": "metal films on oxides and halides", "design": {"metal": "Cu(001)", "substrate": "CdF2(110)"}, "interface": "Cu(001) on CdF₂(110) (fluorite structure)", "metal_structure": "fcc", "model": "A clean film on a clean face, at 0 K. It is strained to a common cell with at least six of its atoms to a layer, and never to a smaller one or a multiple of that, even where the two lattices match, so it usually meets the face at many different sites. The work of adhesion is the work to part them, or twice the metal's surface energy if that is less. The contact angle follows from it by the Young–Dupré equation.", "method": "r²SCAN+rVV10 with PAW at 450 eV, in the DFT code. The learned potential PET-MAD searched for the face's reconstruction and the film's placing, and DFT relaxed the lowest that it found, with the ceramic's lower half held and the film's outer layers rigid. There is no dipole correction. Each material's crystal and surface energy, and an insulator's band edges, were calculated once beforehand, and aren't among this design's timed runs.", "check_against_measurements": {"summary": "The work of adhesion was compared with published wetting, mostly read at second hand (Harding 1970, Ogino 1973, Li 1992, Gladkikh 2015, and others). Nearly all is of liquid drops, whose works were divided by 0.78, the median ratio of the liquids' measured tensions to the calculated surface energies. On 46 pairs, changes were 0.73 J/m² off, against 0.84 for predicting none, but changes of substrate alone were no better than predicting none, and Fe, Co and Ni on silica came out about 1 J/m² too low. So the least change is supported only for a change of metal. A single contact angle, fitted to all pairs, does better, at 0.60. Pairs that reacted in the laboratory were left out, though some are allowed here, such as Ti on MgO. The angle was not scored, and the height and the barrier are unchecked. Three pairs that were found later, on Y₂O₃ and BaTiO₃, were missed by 0.4 to 0.6 J/m², and leave those figures nearly as they are. Only 16 of the listed crystals were compared, so the rest are unchecked, as are films of Sb, Bi and compounds.", "properties": {"work of adhesion": {"bar": "missed, with an error in a change of 0.73 J/m² where at most 0.45 was allowed, and 73% of signs right where 80% were needed", "least_change_taken_as_resolved": "0.8 J/m²"}}, "failed": {"a work of adhesion's change between two substrates": "an error in a change of 0.68 J/m², against a bar of 0.45 and 0.60 for predicting no change"}}, "warnings": ["A barrier below about 1 eV may be no barrier at all, since r²SCAN's Fermi level stops near its own conduction edge, which lies up to 0.8 eV below HSE06's."], "work_of_adhesion_J_per_m2": 1.12, "work_to_part_J_per_m2": 1.12, "work_to_part_before_sides_relax_J_per_m2": 1.34, "work_to_part_by_PET_MAD_J_per_m2": 0.94, "given_back_as_sides_relax_J_per_m2": {"film": 0.06, "ceramic": 0.16}, "contact_angle_degrees": 116, "metal_surface_energy_J_per_m2": 2.02, "ceramic_surface_energy_mean_of_both_faces_J_per_m2": 0.84, "first_layer_above_highest_ceramic_atom_angstrom": 2.07, "first_layer_to_nearest_ceramic_atom": {"Cu–F": {"least_angstrom": 2.14, "mean_angstrom": 2.55, "film_atoms": 10, "film_atoms_near_the_least": 5, "near_means_within_angstrom": 0.35}, "Cu–Cd": {"least_angstrom": 2.57, "mean_angstrom": 2.95, "film_atoms": 10, "film_atoms_near_the_least": 5, "near_means_within_angstrom": 0.35}}, "in_the_top_angstrom_of_a_cell_of_the_bare_face": "2 F and 1 Cd", "area_angstrom2": 61.0, "film_principal_strains": [0.0106, -0.0472], "angle_as_laid_between_film_shortest_in_plane_bond_and_face_shortest_repeat_degrees": 25.2, "k_mesh": [5, 2, 1], "electron_barrier_with_HSE06_edges_eV": 0.74, "ceramic_HSE06_gap_on_its_mesh_eV": 5.28, "barrier_range_over_the_middle_atoms_eV": 0.24, "barrier_definition": "The bulk's HSE06 conduction edge, lined up on the electrostatic potential at the slab's middle atoms, less the slab's r²SCAN+rVV10 Fermi level. The range is the span of those atoms' line-ups. That span is between single sites of a thin, relaxed slab, and isn't the mean's error. In 173 test designs the innermost atoms alone moved the mean by at most about 0.25 eV.", "bulk_HSE06_and_r2SCAN_edges_seconds_on_16_CPUs": 9, "crystals": ["CdF₂ is indexed in Fm-3m, with a = 5.364 Å, as DFT relaxed it. It started from the Crystallography Open Database's entry 9009006, which PET-MAD relaxed first."], "structure_relaxed_by_PET_MAD": {"cell_angstrom": [[0.0, 5.364, 0.0], [-11.38, 0.0, 0.0], [0.0, 0.0, 26.353]], "elements": ["F", "F", "F", "F", "F", "F", "Cd", "Cd", "Cd", "F", "F", "F", "F", "F", "F", "Cd", "Cd", "Cd", "F", "F", "F", "F", "F", "F", "Cd", "Cd", "Cd", "F", "F", "F", "F", "F", "F", "Cd", "Cd", "Cd", "F", "F", "F", "F", "F", "F", "Cd", "Cd", "Cd", "Cu", "Cu", "Cu", "Cu", "Cu", "Cu", "Cu", "Cu", "Cu", "Cu", "Cu", "Cu", "Cu", "Cu", "Cu", "Cu", "Cu", "Cu", "Cu", "Cu", "Cu", "Cu", "Cu", "Cu", "Cu", "Cu", "Cu", "Cu", "Cu", "Cu", "Cu", "Cu", "Cu", "Cu", "Cu", "Cu", "Cu", "Cu", "Cu", "Cu"], "positions_angstrom": [[-5.69, 4.088, 5.5], [-1.897, 4.088, 5.5], [-9.483, 4.088, 5.5], [-5.691, 1.272, 5.5], [-1.898, 1.272, 5.5], [-9.484, 1.272, 5.5], [-7.587, 5.362, 5.67], [-3.794, 5.362, 5.67], [-0.001, 5.362, 5.67], [-7.587, 1.361, 7.457], [-3.794, 1.361, 7.457], [-0.0, 1.361, 7.457], [-7.587, 4.0, 7.458], [-3.794, 4.0, 7.458], [-0.0, 4.0, 7.458], [-5.69, 2.681, 7.365], [-1.897, 2.681, 7.365], [-9.483, 2.681, 7.365], [-5.69, 4.023, 9.329], [-1.897, 4.023, 9.329], [-9.483, 4.023, 9.329], [-5.69, 1.341, 9.329], [-1.897, 1.341, 9.329], [-9.483, 1.341, 9.329], [-7.586, 0.0, 9.329], [-3.793, 0.0, 9.329], [0.0, 0.0, 9.329], [-7.574, 1.319, 11.248], [-3.794, 1.379, 11.387], [0.001, 1.354, 11.24], [-7.644, 3.987, 11.246], [-3.749, 4.056, 11.254], [0.012, 4.008, 11.234], [-5.693, 2.7, 11.196], [-1.894, 2.702, 11.201], [-9.481, 2.658, 11.181], [-5.68, 4.126, 13.024], [-1.864, 4.132, 13.18], [-9.563, 3.881, 13.269], [-5.929, 1.521, 13.376], [-1.667, 1.518, 13.368], [-9.44, 1.256, 13.231], [-7.591, 5.308, 13.046], [-3.806, 5.377, 13.142], [0.036, 5.363, 13.012], [-7.724, 4.265, 15.521], [-6.554, 2.138, 15.282], [-5.451, 5.305, 15.42], [-10.007, 3.245, 15.268], [-8.882, 6.416, 15.352], [-13.383, 4.273, 15.321], [-12.303, 2.065, 15.298], [-11.134, 5.342, 15.619], [-15.646, 3.209, 15.431], [-14.589, 6.393, 15.498], [-7.144, 5.906, 17.2], [-6.025, 3.704, 17.215], [-4.887, 1.587, 17.219], [-9.424, 4.793, 17.249], [-8.293, 2.632, 17.193], [-12.85, 5.874, 17.243], [-11.74, 3.675, 17.191], [-10.538, 1.646, 17.195], [-15.118, 4.787, 17.236], [-13.967, 2.667, 17.208], [-7.721, 4.263, 19.072], [-6.583, 2.117, 19.072], [-5.445, 5.336, 19.072], [-9.997, 3.19, 19.072], [-8.859, 6.409, 19.072], [-13.411, 4.263, 19.072], [-12.273, 2.117, 19.072], [-11.135, 5.336, 19.072], [-15.687, 3.19, 19.072], [-14.549, 6.409, 19.072], [-7.152, 5.872, 20.853], [-6.014, 3.727, 20.853], [-4.876, 1.581, 20.853], [-9.428, 4.8, 20.853], [-8.29, 2.654, 20.853], [-12.842, 5.872, 20.853], [-11.704, 3.727, 20.853], [-10.566, 1.581, 20.853], [-15.118, 4.8, 20.853], [-13.98, 2.654, 20.853]]}, "structure_relaxed_by_DFT": {"cell_angstrom": [[0.0, 5.364, 0.0], [-11.38, 0.0, 0.0], [0.0, 0.0, 26.353]], "elements": ["F", "F", "F", "F", "F", "F", "Cd", "Cd", "Cd", "F", "F", "F", "F", "F", "F", "Cd", "Cd", "Cd", "F", "F", "F", "F", "F", "F", "Cd", "Cd", "Cd", "F", "F", "F", "F", "F", "F", "Cd", "Cd", "Cd", "F", "F", "F", "F", "F", "F", "Cd", "Cd", "Cd", "Cu", "Cu", "Cu", "Cu", "Cu", "Cu", "Cu", "Cu", "Cu", "Cu", "Cu", "Cu", "Cu", "Cu", "Cu", "Cu", "Cu", "Cu", "Cu", "Cu", "Cu", "Cu", "Cu", "Cu", "Cu", "Cu", "Cu", "Cu", "Cu", "Cu", "Cu", "Cu", "Cu", "Cu", "Cu", "Cu", "Cu", "Cu", "Cu", "Cu"], "positions_angstrom": [[-5.69, 4.088, 5.5], [-1.897, 4.088, 5.5], [-9.483, 4.088, 5.5], [-5.691, 1.272, 5.5], [-1.898, 1.272, 5.5], [-9.484, 1.272, 5.5], [-7.587, 5.362, 5.67], [-3.794, 5.362, 5.67], [-0.001, 5.362, 5.67], [-7.587, 1.361, 7.457], [-3.794, 1.361, 7.457], [-0.0, 1.361, 7.457], [-7.587, 4.0, 7.458], [-3.794, 4.0, 7.458], [-0.0, 4.0, 7.458], [-5.69, 2.681, 7.365], [-1.897, 2.681, 7.365], [-9.483, 2.681, 7.365], [-5.69, 4.023, 9.329], [-1.897, 4.023, 9.329], [-9.483, 4.023, 9.329], [-5.69, 1.341, 9.329], [-1.897, 1.341, 9.329], [-9.483, 1.341, 9.329], [-7.586, 0.0, 9.329], [-3.793, 0.0, 9.329], [0.0, 0.0, 9.329], [-7.565, 1.321, 11.214], [-3.812, 1.348, 11.304], [-0.012, 1.355, 11.194], [-7.654, 4.009, 11.22], [-3.749, 4.04, 11.211], [0.01, 4.022, 11.205], [-5.698, 2.7, 11.245], [-1.902, 2.697, 11.258], [-9.484, 2.664, 11.241], [-5.676, 4.192, 12.945], [-1.876, 4.116, 13.133], [-9.577, 3.895, 13.231], [-5.88, 1.582, 13.301], [-1.763, 1.498, 13.249], [-9.467, 1.282, 13.119], [-7.593, 5.342, 13.069], [-3.799, 5.402, 13.127], [0.015, 5.382, 13.014], [-7.704, 4.269, 15.474], [-6.554, 2.129, 15.253], [-5.436, 5.313, 15.4], [-9.994, 3.231, 15.25], [-8.86, 6.406, 15.341], [-13.385, 4.276, 15.309], [-12.291, 2.068, 15.277], [-11.128, 5.343, 15.568], [-15.649, 3.212, 15.374], [-14.575, 6.407, 15.461], [-7.132, 5.904, 17.16], [-6.02, 3.703, 17.18], [-4.873, 1.597, 17.179], [-9.42, 4.79, 17.207], [-8.283, 2.639, 17.146], [-12.841, 5.876, 17.204], [-11.726, 3.684, 17.151], [-10.534, 1.636, 17.157], [-15.116, 4.787, 17.186], [-13.964, 2.667, 17.164], [-7.716, 4.264, 19.016], [-6.578, 2.119, 19.016], [-5.44, 5.337, 19.016], [-9.992, 3.192, 19.016], [-8.854, 6.41, 19.016], [-13.406, 4.264, 19.016], [-12.268, 2.119, 19.016], [-11.13, 5.337, 19.016], [-15.682, 3.192, 19.016], [-14.544, 6.41, 19.016], [-7.147, 5.874, 20.797], [-6.009, 3.728, 20.797], [-4.871, 1.582, 20.797], [-9.423, 4.801, 20.797], [-8.285, 2.655, 20.797], [-12.837, 5.874, 20.797], [-11.699, 3.728, 20.797], [-10.561, 1.582, 20.797], [-15.113, 4.801, 20.797], [-13.975, 2.655, 20.797]]}, "run_times": ["search of a film's placings with PET-MAD (85 atoms): 101 s on 16 vCPUs (AMD EPYC).", "r²SCAN+rVV10 relaxation of a slab, 5 runs (40 to 85 atoms): 39 to 241 s each on 16 vCPUs (AMD EPYC, Intel Xeon).", "r²SCAN+rVV10 levels of a slab (85 atoms): 46 s on 16 vCPUs (AMD EPYC)."]}